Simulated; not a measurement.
{"formula": "Cs8OCl3F3", "space_group": "R-3m", "property": "spin–orbit splittings at the band edges", "method": {"name": "r²SCAN with spin–orbit coupling", "program": "dft", "known_error": "In our tests on 11 semiconductors with no atom heavier than tellurium, r²SCAN's split-off energies were typically 5% under the measured ones (in Carrier and Wei, arXiv:cond-mat/0403409), while its gaps are usually too narrow, and its spin splittings have had only one test against measurement (Sakano et al., arXiv:1205.3005)."}, "notes": ["The bands, and so the gap, were made self-consistent with spin–orbit coupling, with no atom moved.", "The crystal has an inversion, which with time reversal keeps every level twofold, so no band's spins are split.", "Coordinates of k are in the reciprocal axes of the conventional cell.", "The remaining notes are on the crystal's structure and ground state.", "The gap in r²SCAN+rVV10 is typically 20 to 30% too narrow, by our tests."], "structure": {"cell": {"a": 8.695, "c": 23.667}, "sites": [["Cs", "6c", 0, 0, 0.2641], ["Cs", "18h", 0.1592, 0.8408, 0.0663], ["O", "3a", 0, 0, 0], ["Cl", "9d", 0.5, 0, 0.5], ["F", "9e", 0.5, 0, 0]], "relaxed_in": "r²SCAN+rVV10", "starting_structure": "a calculated one from the Alexandria database"}, "values": {"r²SCAN_gap_without_the_coupling_eV": 2.26, "r²SCAN_gap_with_the_coupling_eV": 2.25, "valence_top_at": "zone-boundary point k = (0.5, 0, 0.5)", "conduction_bottom_at": "Γ", "valence_spin_splitting_meV": 0, "valence_spin_splitting_coefficient_α_eV_Å": 0, "conduction_spin_splitting_meV": 0, "conduction_spin_splitting_coefficient_α_eV_Å": 0}, "ground_state": {"method": "r²SCAN+rVV10", "program": "dft", "energy_above_hull_meV_per_atom": 38, "magnetic_order": "none"}, "notes_on_the_results": {"notes": ["Without the coupling, the valence edge at the zone-boundary point k = (0.5, 0, 0.5) has three levels within 141 meV. With it, the second pair of levels there lies 19 meV lower than the first, and the third 144 meV lower. The closest fit to one threefold level has a split-off energy of 21 meV. That doesn't count as a value, since unrelated levels can fit so small an energy by chance.", "Without the coupling, the conduction edge isn't a threefold level that lies clear of the other bands, so it gets no split-off energy."]}, "run_times": {"this_property": ["r²SCAN single point, 2 runs (15 atoms): 10 s (25 k-points) and 19 s (108 k-points) on 4 vCPUs (Intel Xeon).", "r²SCAN single point with band energies (15 atoms, 25 k-points, bands at 29 k-points): 8 s on 16 vCPUs (AMD EPYC).", "r²SCAN single point with band energies (15 atoms, 25 k-points, bands at 17 k-points): 20 s on 4 vCPUs (Intel Xeon).", "r²SCAN+SOC single point with band energies (15 atoms, 25 k-points, with a search for the band edges over many further k-points): 15 s on 16 vCPUs (AMD EPYC).", "Together these used 9.4 vCPU-minutes."]}}